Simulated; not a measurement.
{"formula": "Cs2SrH4", "space_group": "I4/mmm", "property": "relaxed structure and formation energy", "method": {"name": "r²SCAN+rVV10", "program": "dft"}, "notes": ["A learned potential took the relaxation's first steps, and DFT finished it. No distortion of lower symmetry was looked for, except any that an order of spins or orbitals brings, so the crystal may be unstable against one.", "The hull is built from a list of measured and predicted phases of these elements, in the same method. Most of those were relaxed by a learned potential and then loosely by DFT, which in a few left the potential's cell as it was.", "The formation energy leaves out zero-point energy, which matters with so much hydrogen.", "A label such as H1 counts that element's sites, in the structure's order.", "The formation energy is relative to bcc Cs, fcc Sr (ferromagnetic in r²SCAN+rVV10, unlike the real metal; the moments lower that metal by about 8 meV per Sr atom) and H₂ molecules.", "The gap in r²SCAN+rVV10 is typically 20 to 30% too narrow, by our tests."], "structure": {"cell": {"a": 4.78, "c": 15.642}, "sites": [["Cs", "4e", 0, 0, 0.352], ["Sr", "2a", 0, 0, 0], ["H", "4c", 0, 0.5, 0], ["H", "4e", 0, 0, 0.1577]], "relaxed_in": "r²SCAN+rVV10", "before_relaxation": {"source": "a calculated one, made by putting other elements into a structure from the Materials Project or the Crystallography Open Database and relaxing it with the learned potential PET-OMat", "space_group": "I4/mmm", "cell": {"a": 4.84, "c": 15.727}, "sites": [["Cs", "4e", 0, 0, 0.3521], ["Sr", "2a", 0, 0, 0], ["H", "4c", 0, 0.5, 0], ["H", "4e", 0, 0, 0.1576]]}}, "values": {"formation_energy_eV_per_atom": -0.443, "energy_above_hull_meV_per_atom": 23, "cohesive_energy_eV_per_atom": 2.28, "band_gap_eV": 3.19, "gap_is_direct": true, "least_direct_gap_eV": 3.19, "density_g_per_cm3": 3.32, "volume_Å3_per_atom": 25.53, "magnetic_order": "none", "dimensions_of_bonding": 3, "is_polar": false, "nearest_neighbours_Å": {"Sr–H": 2.39, "Cs–H": 3.04}, "neighbours": {"Cs": "9 H (1 at 3.04, 4 at 3.33 and 4 at 3.38 Å)", "Sr": "6 H (4 at 2.39 and 2 at 2.47 Å) [SrH₆ octahedron]", "H1": "2 Sr at 2.39 Å (180° apart) and 4 Cs at 3.33 Å", "H2": "1 Sr at 2.47 Å and 5 Cs (1 at 3.04 and 4 at 3.38 Å)"}, "lowest_mixture_of_other_formulas": [{"formula": "CsH", "space_group": "Pm-3m", "share_of_atoms": 0.571, "formation_energy_eV_per_atom": -0.3, "structure_is_from": "the Materials Project"}, {"formula": "SrH2", "space_group": "Pnma", "share_of_atoms": 0.429, "formation_energy_eV_per_atom": -0.687, "structure_is_from": "the Materials Project"}], "energy_above_that_mixture_meV_per_atom": 23}, "notes_on_the_results": {"notes": ["Through its 6 H, Sr shares corners with 4 Sr (Sr–H–Sr 180°). That count leaves out Cs.", "The CsH in the mixture lies 7 meV per atom below a measured form, which is in space group Fm-3m (COD 9008622).", "Learned potentials relaxed some other structures of this formula and put them higher, and DFT didn't calculate them. The nearest is in space group Pnma, and is estimated to lie about 150 meV per atom higher.", "The relaxed crystal is itself among the listed phases, one built by analogy with a form of Cs₂CaH₄.", "No moments survive from a start with parallel spins.", "The band gap is direct, at the zone-boundary point k = (0.5, 0, 0.5). Here k is in the reciprocal axes of the conventional cell."], "on_the_method": {"known_error": "On compounds with a large volume per atom in our tests, it missed measured formation enthalpies by 0.06 eV per atom and volumes by 1.7% on average. Its competing phases and elements may have used any of our builds. Put on one zero, their energies agreed within 0.13 meV per atom in nine of ten, but about one magnetic run in fifty ended in another state."}}, "run_times": {"relaxation_and_ground_state": ["The learned potential PET-MAD, first guess at the structure, which DFT may not use (7 atoms): 11 s on 4 vCPUs (AMD EPYC).", "r²SCAN+rVV10 single point, 2 runs (7 atoms): 6 s (243 k-points) and 7 s (75 k-points, spin-polarised) on 4 vCPUs (Intel Xeon).", "r²SCAN+rVV10 relaxation (7 atoms, 75 k-points, 5 steps): 9 s on 4 vCPUs (Intel Xeon).", "r²SCAN+rVV10 single point with band energies, 2 runs (7 atoms, 75 k-points): 7 s (bands at 6 k-points) and 11 s (bands at 39 k-points) on 4 vCPUs (Intel Xeon).", "Together these used 3.4 vCPU-minutes."]}}